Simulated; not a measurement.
{"formula": "TiFeIrAl", "space_group": "F-43m", "property": "refractive index and optical absorption", "method": {"name": "r²SCAN by independent particles, moved to HSE06's gap, without excitons, local fields, phonons or spin–orbit coupling", "program": "dft"}, "notes": ["The onsets share the error of HSE06's gap. In our tests on eight compounds of Cr, Fe, Co or Ni without moments, HSE06's gap was always wider than the measured one, by 0.5 to 2.3 eV, about as much as it lay above plain r²SCAN's.", "The remaining notes are on the crystal's structure and ground state.", "In an intermetallic compound, boride, carbide or silicide of a transition metal, the gap in r²SCAN can be too wide as well as too narrow."], "caution": "Some of these results are doubtful; see the notes after them.", "structure": {"cell": {"a": 5.946}, "sites": [["Ti", "4a", 0, 0, 0], ["Fe", "4c", 0.25, 0.25, 0.25], ["Ir", "4d", 0.75, 0.75, 0.75], ["Al", "4b", 0.5, 0.5, 0.5]], "relaxed_in": "r²SCAN", "starting_structure": "a calculated one from the Open Quantum Materials Database"}, "values": {"refractive_index_at_long_wavelengths": 4.47, "electronic_permittivity": 19.9, "refractive_index_at_589_nm": 5.57, "abbe_number": null, "onset_of_direct_absorption_at_1_per_μm_eV": 1.75, "onset_above_band_gap_eV": 0.14, "onset_of_direct_absorption_at_10_per_μm_eV": 1.95, "direct_absorption_at_589_nm_per_μm": 13, "efficiency_of_an_ideal_solar_cell_0.5_μm_thick_by_direct_absorption_percent": 25.3}, "ground_state": {"method": "r²SCAN", "program": "dft", "energy_above_hull_meV_per_atom": 0, "magnetic_order": "none"}, "notes_on_the_results": {"notes": ["The shift to HSE06's gap, of 1.09 eV, is probably set by d or f levels. It would then be false for the other transitions, and this spectrum far from the real one.", "Every transition is moved up by 1.09 eV, which makes the least direct gap 1.75 eV, as in HSE06. The band gap in HSE06 is 1.62 eV, and without phonons nothing is absorbed between the two.", "The transition across r²SCAN's least direct gap, at Γ, is allowed: its Kane energy 2|p|²/m is 1.59 eV, as a mean over polarisations. Several states lie at each end, and the Kane energy is summed over those at one end.", "Up to 9 eV, the mean ε₂, smoothed, has peaks of 28 at 2.9 eV and 32 at 3.8 eV.", "Light of 589 nm lies above the direct gap, so the index there is the real part of a complex one, which we haven't tested and which can change fast with the wavelength. The index rises by 0.5018 from 656 to 486 nm, for an Abbe number of 9.1, which doesn't count, since the crystal absorbs at or near those wavelengths.", "Sunlight (AM1.5G) offers 24.9 mA/cm² above the band gap of 1.62 eV, of which a film 500 nm thick on a mirror, with no reflection at its front, absorbs 20.9 by direct transitions. With only the radiative loss of a perfect absorber with that gap, a film's efficiency would be 25.3%. That is as uncertain as the absorption near the edge.", "The shift exceeds the gap that it corrects, so the strength of the absorption near the edge is uncertain.", "Spin–orbit coupling, which is left out, narrows the least direct gap by 0.05 eV, and may move the onsets by as much."], "on_the_method": {"known_error": "In our test on pyrite, in which so large a shift was set by d levels, this method put the edge of absorption over 1 eV too high."}}, "run_times": {"this_property": ["HSE06 single point with band energies (4 atoms, 7×7×7 k-mesh, bands at 2 k-points): 15 s on 16 vCPUs (AMD EPYC).", "r²SCAN single point with independent-particle optics, 2 runs (4 atoms, 9×9×9 k-mesh): 7 s (1 k-point for the optics, 21 empty bands) and 21 s (28 empty bands) on 4 vCPUs (AMD EPYC).", "Together these used 5.9 vCPU-minutes."]}}